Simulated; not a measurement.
{"formula": "Cd2GeSiP4", "space_group": "I-4", "property": "vacancy", "of": {"defect": "Cd vacancy", "site": ["Cd", "2c", 0, 0.5, 0.25], "charge": 0}, "method": {"name": "r²SCAN supercell, relaxed in a fixed cell", "program": "dft", "known_error": "In 25 pure metals the vacancy's energy was 0.3 eV from the measured one on average and up to 1.1 eV off, and five vacancies other than O's in compounds with a gap were 0.2 to 1.1 eV too low; no alloy or metallic compound was checked, and of magnetic compounds only two oxides, whose O vacancies were 0.3 and 0.9 eV too high."}, "notes": ["It is in a supercell of 64 atoms that repeats every 11.5 Å.", "In the compound the chemical potential of Cd is at most its element's, and wherever it is lower, the vacancy costs less by as much.", "This functional tends to spread holes that may really be localised, with a distortion and a deep level, and no starting structure was made to localise a single one.", "Only the neutral defect was calculated, though in a crystal with a gap a charged one may cost less.", "An element's sites are numbered in the order in which the structure lists them.", "The remaining notes are on the crystal's structure and ground state.", "The gap in r²SCAN is typically 20 to 30% too narrow, by our tests."], "caution": "Some of these results are doubtful; see the notes after them.", "values": {"formation_energy_with_its_atom_put_in_its_element_eV": 3.04, "the_same_with_no_atom_moved_eV": 3.53, "element_as": "hcp Cd (space group P6_3/mmc)", "change_of_net_moment_muB": null}, "structure": {"cell": {"a": 5.728, "c": 10.65}, "sites": [["Cd", "2a", 0, 0, 0], ["Cd", "2c", 0, 0.5, 0.25], ["Ge", "2b", 0, 0, 0.5], ["Si", "2d", 0, 0.5, 0.75], ["P", "8g", 0.2101, 0.2561, 0.628]], "relaxed_in": "r²SCAN", "starting_structure": "a calculated one from the Open Quantum Materials Database"}, "ground_state": {"method": "r²SCAN", "program": "dft", "energy_above_hull_meV_per_atom": 0, "magnetic_order": "none"}, "notes_on_the_results": {"notes": ["Of the sites that DFT relaxed, the cheapest is Cd2.", "Relaxing moves the nearest atoms: 4 P by 0.20 Å inwards.", "It has no moment. A state with 1.8 μB lies 0.07 eV lower in this cell. It was set aside, since it lies higher once each has its estimated correction for band filling. That estimate is rough for such a vacancy, so its moment is unsure. The crystal's gap in r²SCAN is 1.62 eV, and the vacancy leaves 2.0 holes in the valence band or near it. Electrons or holes crowd the band of so small a cell, and an estimate of that, 0.22 eV, has been taken off the energy. Even so, the vacancy's energy can lie 0.5 eV from a lone one's.", "A learned potential (PET-OMat) gave DFT its first guesses, and found no other low minimum by pushing the atoms around this vacancy. Four further starting structures for DFT had a new bond between two of the vacancy's anions. Those gave no clearly lower form. Also relaxed: Cd1 from its first guess, 0.03 eV higher (its largest move is P's 0.23 Å); Cd2 from a starting structure with bonded anions, 0.61 eV higher (its largest move is P's 1.19 Å and its shortest new contact is P–P at 2.33 Å); Cd1 from a starting structure with bonded anions, 0.61 eV higher (its largest move is P's 1.30 Å and its shortest new contact is P–P at 2.29 Å)."]}, "run_times": {"this_property": ["The learned potential PET-OMat, relaxations of a supercell with a vacancy (63 atoms, 2 defect positions): 52 s on 16 vCPUs (AMD EPYC).", "r²SCAN relaxation in a fixed cell, 4 runs (63 atoms, 9 k-points): from 16 s (5 steps) to 91 s (10 steps) on 16 vCPUs (AMD EPYC), summing to 3.1 min.", "r²SCAN relaxation in a fixed cell, 4 runs (63 atoms, 9 k-points, 4 steps): from 5 s to 6 s (spin-polarised) on one H100 GPU, summing to 23 s.", "r²SCAN relaxation in a fixed cell, 3 runs (9 k-points): from 55 s (64 atoms, 4 steps) to 7.1 min (63 atoms, 9 steps) on 4 vCPUs, summing to 11 min.", "r²SCAN single point, 11 runs: from 8 s (8 atoms, 128 k-points) to 5.8 min (63 atoms, 9 k-points, spin-polarised) on 4 vCPUs, summing to 20 min.", "r²SCAN single point, 5 runs (63 atoms, 9 k-points, spin-polarised): 32 to 51 s each on 16 vCPUs, summing to 3.5 min.", "r²SCAN single point, 2 runs (63 atoms, 9 k-points, spin-polarised): 5 to 6 s each on one H100 GPU.", "Together these used 4.1 vCPU-hours and 34 s of an H100.", "Its runs, timed or not, include those on the perfect crystal, but not any shared ones behind its element's energy."]}}